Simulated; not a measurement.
{"formula": "BaY2O4", "space_group": "Pnma", "property": "point defect", "of": {"defect": "Zr on Y's site", "site": ["Y", "4c", 0.078, 0.25, 0.8911]}, "method": {"name": "HSE06 supercell at one k-point, with the atoms relaxed from where r²SCAN left them after a search in PBEsol, and corrected for its size, with r²SCAN's changes of energy in a larger supercell of 168 atoms", "program": "VASP 6.6.1, with our DFT code for the band gap and the permittivities, and pydefect 0.10.1 for the correction", "known_error": "Twenty donors' levels were 0.13 eV from measured ones on average, but the eight deeper than 0.1 eV were 0.3 off and the worst 1.2; those tests had no larger supercell and no relaxation in the hybrid."}, "notes": ["Only the nearest neighbours are listed, so longer bonds may be left out. An element's sites are numbered in the order in which the structure lists them.", "The remaining notes are on the crystal's structure and ground state.", "The gap in r²SCAN is typically 20 to 30% too narrow, by our tests."], "caution": "Some of these results are doubtful; see the notes after them.", "values": {"host_band_gap_eV": 4.85, "stable_charges": [1, 0], "further_charges_may_be_stable": true, "transition_levels": [{"charges": "+1/0", "above_valence_band_eV": 4.82, "below_conduction_band_eV": 0.03, "kind": "shallow donor"}]}, "structure": {"cell": {"a": 10.412, "b": 3.455, "c": 12.127}, "sites": [["Ba", "4c", 0.2468, 0.25, 0.1491], ["Y", "4c", 0.0735, 0.25, 0.3889], ["Y", "4c", 0.078, 0.25, 0.8911], ["O", "4c", 0.0709, 0.25, 0.5742], ["O", "4c", 0.2906, 0.25, 0.8405], ["O", "4c", 0.384, 0.25, 0.5183], ["O", "4c", 0.4813, 0.25, 0.283]], "relaxed_in": "r²SCAN", "starting_structure": "a calculated one from the Materials Project"}, "ground_state": {"method": "r²SCAN", "program": "our DFT code", "energy_above_hull_meV_per_atom": 0, "magnetic_order": "none"}, "notes_on_the_results": {"notes": ["Charges from +1 to −1 were calculated, in a supercell of 84 atoms whose images lie 10.4 Å apart. There, at one mean-value k-point, away from Γ, VASP relaxed 31 defect structures with PBEsol, and then, with r²SCAN, the best at each charge that the defect held. A relaxation stops, often at its first step in the second functional, once it is predicted to gain under 4 meV more in the first or 8 meV in the second, and that gain is counted. One that runs out of steps may have up to 50 meV left. The size correction (after Kumagai and Oba) uses a static permittivity of 17.5 to 18.7 by axis. Each of two sites of Y had its own search through the charges. The numbers here are for the site Y2, on which the defect costs least in r²SCAN, to within 0.05 eV, at a charge of 0.", "VASP then relaxed the perfect cell and two of the defect's structures in HSE06, on the same lattice. The perfect cell's atoms moved by up to 0.01 Å, which gained 0.02 eV, and the defect's structures were given the same moves beforehand. The valence-band top is the perfect cell's highest level, moved by r²SCAN's step from its k-point to the true top. The gap of 4.85 eV is HSE06's by our DFT code on r²SCAN's structure, plus the 0.01 eV by which relaxing widened it at the cell's k-point.", "With r²SCAN, VASP also relaxed the states that are stable or nearly so in a larger supercell, of 168 atoms whose images lie 14.7 Å apart, and corrected them likewise. That changed their energies by −0.01 eV at +1 and +0.01 eV at 0. HSE06 wasn't run in that cell, and its energies at those charges are given the same changes.", "As the Fermi level rises through the gap, the defect's charge goes from +1 to 0. (+1/0) is shallow: no deeper state of its electron was found, and a hydrogen-like model with a calculated band mass of 0.63 free-electron masses binds it by roughly 0.027 eV. No negative state was found to be stable in the gap (but no starting structure put a second electron into the first one's distortion).", "Counting from the valence-band top, the study from r²SCAN's energies, in HSE06's gap of 4.84 eV on r²SCAN's structure, has (+1/0) at 4.72 eV. That study's energy at a charge of 0 isn't plain r²SCAN's, whose self-interaction tends to spread a carrier. The trapped electron's energy is taken from its orbital, as calculated in the same structure without that carrier. Not all of that study's levels are settled.", "At a charge of +1, it has 6 O at 2.10 to 2.20 Å, where Y had 6 O at 2.25 to 2.35 Å.", "In HSE06 some of the charge is in a band at a charge of 0, so that state is left out.", "The defect's own relaxation in HSE06 gained 0.01 eV at +1.", "Where Zr has a partly filled d or f shell, its levels are less sure, since its starting structures and spins come from semilocal functionals, and a hybrid too can misplace such a shell. At a charge of −1 the extra electrons spread widely from each of the search's usual starting structures that settled in PBEsol, whose conduction band lies too low. So four distorted starting structures were relaxed again at a k-point where that band lies 0.87 eV higher. None gave a settled structure with those electrons localised in the gap. A DX centre isn't ruled out.", "The levels on the other site are only for information, and are from r²SCAN's energies in the first supercell, counted from HSE06's valence-band top. On Y1 it costs 0.18 eV more in mid-gap, and has (+1/0) at 4.54 eV.", "These further numbers aren't settled. A state at a charge of 0 isn't counted, since some of the charge is in a band. If it is counted, then by HSE06's own states, at +1 and 0, (+1/0) lies 0.07 eV inside the conduction band. The energy of so spread an electron depends on the cell. At its one k-point, the perfect crystal's lowest empty level lies 0.28 eV above the conduction-band bottom, and the electron gains up to 0.10 eV by exchange with itself.", "A shallow level's depth isn't the hybrid's own, since the model takes its mass and permittivity from the study in r²SCAN. HSE06 often makes so wide a gap too narrow, by a few tenths of an eV or, in the widest, by over 2 eV, so levels may lie further from one edge or both than is given, and one just inside the true gap may be missed.", "The remaining notes are on the crystal's structure and ground state.", "Learned potentials relaxed some other structures of this formula and put them higher, and DFT didn't calculate them, so one may still be lower."]}, "run_times": {"this_property": ["Our DFT code, r²SCAN single point (28 atoms, 24 k-points): 22 s on 4 vCPUs (Intel Xeon 6975P-C).", "Our DFT code, HSE06 single point with band energies (28 atoms, 12 k-points, bands at 4 k-points): 2.0 min on 16 vCPUs (AMD EPYC).", "Our DFT code, r²SCAN single point with band energies (28 atoms, 48 k-points, bands at 4 k-points): 22 s on 4 vCPUs (Intel Xeon 6975P-C).", "Our DFT code, r²SCAN DFPT Γ-point phonons, permittivity and Born charges with their ground state (28 atoms, 24 k-points, further k-points of its own for the field's response): 56 s on 16 vCPUs (AMD EPYC).", "pydefect, finite-size charge corrections, 41 runs: 2 to 4 s each on 4 vCPUs, summing to 1.8 min.", "Its runs, timed or not, include those on the perfect crystal, and the semilocal search for the defect's structures."]}}